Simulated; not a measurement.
{"formula": "CuCm2(SO4)2(TeO3)2", "space_group": "P-1", "property": "Bader charges", "method": {"name": "r²SCAN+U (U = 3 eV on Cu), with Bader's analysis of the density", "program": "our DFT code", "known_error": "In our tests on over 100 crystals, our DFT code's and VASP's mean charges of an element differed by 0.01 e in the median, and by about 0.3 e at most, in perchlorates, where our DFT code's match a calculation with all the electrons."}, "notes": ["Sites are numbered by element in the order of the structure's list, and are given only where an element's atoms differ by 0.05 e or more.", "A Bader charge is not an oxidation state: in a salt it's usually smaller, and in an alloy it also counts how the atoms share the space.", "Our own script averages the atoms' charges, and gives any maximum of the density on a bond between two like atoms of a non-metal or metalloid to those atoms.", "The values leave out spin–orbit coupling.", "The remaining notes are on the crystal's structure and ground state.", "Nearly all the compounds of Cm from which the hull is built are copies of like elements' compounds, so a missing competing phase is likelier than usual.", "In our tests on ten oxides and oxychlorides of divalent Cu, the gap in r²SCAN with a U missed measured ones by 0.4 eV on average, and was from 1.0 too narrow to 0.4 too wide.", "With spin–orbit coupling a gap in r²SCAN+U is usually too narrow, so it needn't be nearer the real one than the gap without.", "r²SCAN+U can choose the wrong magnetic order, or give one to a crystal that really has none."], "caution": "The crystal's structure or ground state is in some doubt; see the notes after the results.", "values": {"mean_charges_e": {"Cu": 1.27, "Cm": 2.27, "Te": 2.42, "S": 4.08, "O": -1.34}, "charges_of_unlike_sites_e": {"O1": -1.42, "O2": -1.41, "O3": -1.42, "O4": -1.23, "O5": -1.26, "O6": -1.23, "O7": -1.43}, "mean_basin_volumes_Å3": {"Cu": 9.0, "Cm": 16.9, "Te": 18.3, "S": 3.6, "O": 14.8}}, "structure": {"cell": {"a": 5.224, "b": 7.993, "c": 8.291, "alpha": 62.1, "beta": 74.19, "gamma": 85.37}, "sites": [["Cu", "1a", 0, 0, 0], ["Cm", "2i", 0.0697, 0.2498, 0.5196], ["Te", "2i", 0.4915, 0.732, 0.1485], ["S", "2i", 0.2546, 0.745, 0.7558], ["O", "2i", 0.1345, 0.7483, 0.9352], ["O", "2i", 0.1493, 0.5834, 0.7474], ["O", "2i", 0.1832, 0.9171, 0.5957], ["O", "2i", 0.2545, 0.9278, 0.1514], ["O", "2i", 0.263, 0.5629, 0.3834], ["O", "2i", 0.2711, 0.1859, 0.7638], ["O", "2i", 0.4535, 0.2616, 0.276]], "relaxed_in": "r²SCAN+U (U = 3 eV on Cu)", "starting_structure": "a guess, made by putting other elements into another crystal's structure, with its cell estimated from like compounds, by learned potentials and a fit to DFT's volumes"}, "ground_state": {"method": "r²SCAN+U", "program": "our DFT code", "energy_above_hull_meV_per_atom": 0, "magnetic_order": "antiferromagnetic"}, "notes_on_the_results": {"notes": ["The remaining notes are on the crystal's structure and ground state.", "The ground state's band edges weren't searched for again with spin–orbit coupling, so its gap with that may be too wide."]}, "run_times": {"this_property": ["Our DFT code, r²SCAN+U single point with Bader charges (42 atoms, 80 k-points, spin-polarised): 1.7 min on 16 vCPUs (AMD EPYC)."]}}